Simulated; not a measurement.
{"material": "amorphous SiO₂/largely crystalline HfO₂ with an oxide layer of 50% V and 50% Y, at 3.6×10¹⁴ cations/cm²", "family": "thinner and thicker dipole layers between amorphous silica and largely crystalline hafnia", "design": {"dopant": "V", "codopant": "Y", "share": 50, "cations": 4}, "added_cations_1e14_per_cm2": {"V": 1.81, "Y": 1.81}, "method": "Learned potentials made this structure. NEP89 quenched the two films, and PET-MAD relaxed them, and then, with every mass set to 25 u, melted the middle of the stack at 5000 K, held it at 3200 K for 4.5 ps, cooled it to 1400 K in 9 ps and then to 100 K, and relaxed it. r²SCAN at 500 eV (PAW, Γ point, dipole correction) then relaxed it for up to 12 steps, towards 0.12 eV/Å. Atoms tagged 0 stayed where the potentials put them, and those tagged 2 moved as one body. The undoped stacks' and crystalline oxides' values were calculated beforehand in the DFT code, with the same PAW files. A threshold shift is the vacuum step of a blank, which is the same stack with a layer of HfO₂, less this stack's. The blank's layer has as many cations as this one. What HSE06 adds to the blank is taken from a blank with eight. No cell was tested for whether bonds still join the silica to the hafnia.", "check_against_measurements": "At this dose the method failed its check. With La, Al and Y, mean shifts from the blank were 0.165 V off, where predicting no shift gives 0.166, though the three came out in the measured order. From the stack with no layer, which wasn't the check's zero, they were 0.05 V off. The measured values were interpolated or scaled from other doses, and the other elements and quantities are unchecked at this one. No measured shift was compared for V. Measured with Y alone, in other stacks: −0.14 V for 0.1 nm of its oxide, and −0.22 V for 0.7 nm (Zheng et al., IEEE Transactions on Electron Devices, 2022).", "limits": "There is no silicon channel, gate metal or fixed charge, and the layer was put at the interface by hand. The potentials have no explicit long-range electrostatics. PET-MAD's energies favour large dipoles more than r²SCAN's do, so it probably exaggerates differences between layers. The slab's free faces can set its gap. The melt's height is fixed by an assumed volume for each oxide, which the added thickness mostly repeats.", "note": "This is one small glass. Its step scatters from glass to glass by 0.6 to 1.2 V, depending on the layer, so only the mean of many is a prediction. A state's shares are as the DFT code divides it among the atoms, and another division would give other shares.", "zero_of_the_shifts": "The blank only adds HfO₂ to HfO₂, which should shift nothing, yet its vacuum step lies 0.21 ± 0.05 V from that of the stack with no layer, for an unknown cause. So the zero of these shifts is unsure by about that much, and those from the blank were mostly more negative than the measured ones. This layer's mean shift is negative from the blank and positive from the stack with no layer, so the calculation doesn't show which way it moves a threshold.", "threshold_shift_of_all_cells_V": {"mean": -0.202, "standard_error": 0.075, "cells": 128, "mean_from_the_stack_with_no_layer": 0.011}, "r2SCAN": {"vacuum_step_hafnia_less_silica_eV": -0.343, "slab_gap_eV": 0.872, "highest_filled_state_shares": {"Si": 0.0, "O": 0.94, "Hf": 0.04, "Y": 0.02, "V": 0.0}, "lowest_empty_state_shares": {"Si": 0.02, "O": 0.27, "Hf": 0.0, "Y": 0.0, "V": 0.71}, "threshold_shift_V": -1.481, "largest_force_left_eV_per_angstrom": 0.094, "dopants": {"V": {"effective_coordination_number": 3.74, "oxygen_bond_angstrom": 1.703, "share_of_its_oxygens_on_Si": 0.5, "share_of_its_oxygens_on_Hf": 0.38}, "Y": {"effective_coordination_number": 5.2, "oxygen_bond_angstrom": 2.259, "share_of_its_oxygens_on_Si": 0.27, "share_of_its_oxygens_on_Hf": 0.73}}, "Si_O_Si_bridges": 45, "oxygens_on_one_Si": 6, "O_O_bonds": 0}, "structure_from_the_learned_potentials": {"cell_angstrom": [10.5, 10.5, 28.0], "elements": "Si O Si O O O O O O Si O O Si O O O Si O O O Si O O O Si O O O O O Si O Si Si Si Si Si Si O O O O O Si Si O O O Si O O Si O Si Si O O Si O Si O O O O Si O O O O O Si O O Hf O O O O O O O O Hf Hf O Hf O O Hf O O O O O O O O O Hf Hf Hf Hf Hf Hf Hf O Hf O O O O O Hf Hf Hf Hf O O O Hf O O O Hf O O O Hf O O O O O Hf Hf O O O O Hf O Hf O O O O O O Y O O Y O V V O", "tags": "001010011000010001111111000001010000111000110110110101100110010001101110211221221112112121212112221212111221111211212211222211222212122112121221111111111111", "positions_angstrom": [[4.132, 8.754, 5.829], [2.688, 8.373, 5.127], [8.408, 7.644, 11.483], [7.721, 10.191, 6.19], [7.749, 5.918, 11.937], [3.812, 10.216, 6.437], [1.936, 1.716, 5.948], [3.851, 3.106, 10.021], [3.812, 8.83, 11.859], [5.612, 3.394, 6.541], [0.353, 2.418, 8.037], [10.269, 0.332, 6.544], [8.254, 7.881, 8.365], [9.201, 2.67, 10.202], [8.756, 3.938, 7.8], [3.432, 5.638, 8.247], [9.342, 2.672, 8.631], [1.577, 2.075, 10.567], [1.523, 5.983, 12.605], [5.844, 9.521, 10.265], [4.695, 8.364, 10.598], [6.172, 4.407, 10.444], [5.272, 5.055, 12.771], [1.439, 6.421, 9.961], [0.407, 1.832, 6.499], [3.043, 1.366, 8.217], [9.001, 9.326, 8.347], [4.945, 4.82, 6.118], [0.233, 7.231, 5.449], [10.035, 7.448, 11.651], [9.237, 6.753, 5.887], [3.61, 7.933, 9.48], [8.638, 3.799, 6.173], [2.546, 6.866, 8.872], [3.883, 5.871, 6.692], [1.753, 7.31, 5.975], [0.57, 6.25, 11.282], [6.194, 0.461, 10.987], [3.594, 0.498, 10.69], [9.83, 2.774, 5.672], [2.514, 5.866, 5.797], [5.71, 3.415, 8.145], [2.275, 0.73, 12.776], [1.245, 1.77, 12.13], [7.04, 8.724, 5.971], [6.038, 1.738, 10.021], [1.261, 3.175, 13.058], [8.46, 1.379, 8.153], [5.424, 3.185, 9.683], [7.828, 8.694, 12.448], [4.424, 7.41, 6.717], [8.905, 4.734, 12.307], [5.634, 8.903, 5.167], [6.055, 5.606, 11.498], [8.818, 1.92, 11.58], [9.16, 6.843, 7.51], [8.917, 5.226, 5.46], [3.002, 1.711, 9.822], [8.087, 7.46, 9.905], [3.354, 1.25, 6.649], [6.888, 8.104, 7.493], [10.078, 4.942, 11.188], [7.098, 3.296, 5.876], [4.581, 2.198, 6.137], [8.854, 0.055, 7.303], [3.938, 9.906, 14.006], [5.35, 0.499, 12.389], [1.863, 7.658, 7.594], [8.301, 3.256, 12.423], [5.542, 6.991, 10.908], [3.711, 10.415, 12.383], [8.114, 7.74, 5.224], [9.174, 1.46, 22.818], [6.838, 1.621, 17.221], [5.73, 3.555, 17.843], [6.365, 1.458, 22.869], [9.175, 4.963, 22.816], [8.036, 8.251, 19.142], [1.435, 3.209, 21.057], [3.93, 8.459, 22.819], [6.638, 1.131, 15.391], [0.219, 4.653, 18.608], [1.339, 8.496, 17.573], [10.469, 10.207, 22.445], [3.786, 6.582, 14.768], [3.922, 3.005, 18.6], [3.925, 1.465, 22.814], [3.092, 5.029, 19.127], [7.802, 1.46, 21.346], [8.291, 3.213, 17.093], [3.966, 6.708, 20.86], [2.729, 3.426, 17.127], [9.181, 8.461, 22.819], [10.177, 1.336, 12.241], [0.329, 6.716, 17.197], [3.922, 4.963, 22.82], [6.364, 4.958, 22.87], [3.96, 3.216, 20.86], [7.066, 4.926, 17.288], [5.219, 6.71, 22.445], [6.847, 8.326, 17.292], [2.554, 4.961, 21.344], [9.456, 2.995, 18.771], [9.445, 6.69, 18.776], [4.189, 6.982, 18.809], [6.685, 3.21, 21.056], [10.472, 6.71, 22.441], [8.104, 5.012, 19.169], [7.539, 10.25, 17.624], [7.958, 1.592, 19.247], [10.416, 1.33, 18.486], [9.211, 3.208, 20.862], [1.791, 5.126, 17.446], [3.89, 10.236, 18.696], [7.802, 4.96, 21.345], [3.388, 8.566, 15.328], [9.214, 10.208, 20.861], [1.116, 4.96, 22.867], [8.299, 6.676, 17.03], [9.294, 10.16, 18.679], [1.115, 1.459, 22.873], [6.371, 8.461, 22.871], [6.688, 10.209, 21.053], [5.215, 3.21, 22.443], [5.283, 8.753, 16.068], [5.261, 8.74, 18.751], [6.69, 6.711, 21.059], [5.222, 10.208, 22.444], [1.438, 10.21, 21.057], [3.965, 10.206, 20.862], [7.819, 8.706, 15.488], [9.215, 6.711, 20.859], [9.656, 5.135, 13.723], [2.558, 8.461, 21.345], [2.551, 1.46, 21.346], [2.816, 1.426, 19.279], [2.893, 6.902, 17.265], [1.441, 6.712, 21.051], [2.881, 9.753, 17.009], [10.465, 3.208, 22.445], [0.065, 8.447, 19.175], [7.807, 8.46, 21.346], [1.122, 8.458, 22.868], [2.722, 8.49, 19.264], [10.117, 9.411, 16.932], [6.044, 7.424, 13.774], [7.75, 0.73, 11.487], [1.399, 8.279, 15.362], [9.697, 7.807, 15.467], [5.832, 6.426, 17.887], [1.397, 4.941, 15.257], [6.369, 9.777, 14.286], [5.017, 1.214, 18.015], [5.327, 6.07, 14.279], [0.935, 4.743, 13.719], [6.343, 5.23, 15.404]]}, "structure_after_r2SCAN": {"cell_angstrom": [10.5, 10.5, 28.0], "elements": "Si O Si O O O O O O Si O O Si O O O Si O O O Si O O O Si O O O O O Si O Si Si Si Si Si Si O O O O O Si Si O O O Si O O Si O Si Si O O Si O Si O O O O Si O O O O O Si O O Hf O O O O O O O O Hf Hf O Hf O O Hf O O O O O O O O O Hf Hf Hf Hf Hf Hf Hf O Hf O O O O O Hf Hf Hf Hf O O O Hf O O O Hf O O O Hf O O O O O Hf Hf O O O O Hf O Hf O O O O O O Y O O Y O V V O", "tags": "001010011000010001111111000001010000111000110110110101100110010001101110211221221112112121212112221212111221111211212211222211222212122112121221111111111111", "positions_angstrom": [[4.132, 8.754, 5.829], [2.688, 8.373, 5.127], [8.407, 7.608, 11.477], [7.721, 10.191, 6.19], [7.759, 5.877, 11.93], [3.812, 10.216, 6.437], [1.936, 1.716, 5.948], [3.878, 3.064, 10.037], [3.809, 8.778, 11.845], [5.612, 3.394, 6.541], [0.353, 2.418, 8.037], [10.269, 0.332, 6.544], [8.254, 7.881, 8.365], [9.192, 2.654, 10.2], [8.756, 3.938, 7.8], [3.432, 5.638, 8.247], [9.342, 2.672, 8.631], [1.593, 2.044, 10.572], [1.518, 5.944, 12.613], [5.863, 9.465, 10.273], [4.709, 8.313, 10.6], [6.204, 4.344, 10.458], [5.293, 5.004, 12.79], [1.456, 6.41, 9.973], [0.407, 1.832, 6.499], [3.043, 1.366, 8.217], [9.001, 9.326, 8.347], [4.945, 4.82, 6.118], [0.233, 7.231, 5.449], [10.034, 7.406, 11.634], [9.237, 6.753, 5.887], [3.626, 7.924, 9.459], [8.638, 3.799, 6.173], [2.546, 6.866, 8.872], [3.883, 5.871, 6.692], [1.753, 7.31, 5.975], [0.572, 6.212, 11.285], [6.195, 0.41, 10.998], [3.608, 0.453, 10.68], [9.83, 2.774, 5.672], [2.514, 5.866, 5.797], [5.71, 3.415, 8.145], [2.272, 0.67, 12.757], [1.249, 1.729, 12.132], [7.04, 8.724, 5.971], [6.038, 1.67, 9.997], [1.274, 3.133, 13.059], [8.46, 1.379, 8.153], [5.447, 3.133, 9.686], [7.816, 8.658, 12.431], [4.424, 7.41, 6.717], [8.912, 4.695, 12.308], [5.634, 8.903, 5.167], [6.062, 5.548, 11.508], [8.82, 1.892, 11.578], [9.16, 6.843, 7.51], [8.917, 5.226, 5.46], [3.017, 1.678, 9.833], [8.087, 7.428, 9.892], [3.354, 1.25, 6.649], [6.888, 8.104, 7.493], [10.088, 4.9, 11.192], [7.098, 3.296, 5.876], [4.581, 2.198, 6.137], [8.854, 0.055, 7.303], [3.912, 9.83, 14.01], [5.342, 0.437, 12.396], [1.863, 7.658, 7.594], [8.306, 3.221, 12.428], [5.529, 6.918, 10.896], [3.706, 10.354, 12.391], [8.114, 7.74, 5.224], [9.13, 1.398, 22.883], [6.792, 1.57, 17.29], [5.682, 3.507, 17.894], [6.321, 1.396, 22.933], [9.131, 4.901, 22.881], [7.99, 8.196, 19.206], [1.391, 3.147, 21.122], [3.886, 8.397, 22.884], [6.574, 1.064, 15.465], [0.178, 4.593, 18.664], [1.305, 8.444, 17.633], [10.425, 10.145, 22.51], [3.769, 6.533, 14.771], [3.878, 2.947, 18.663], [3.881, 1.403, 22.879], [3.038, 4.98, 19.185], [7.758, 1.398, 21.41], [8.239, 3.156, 17.156], [3.922, 6.646, 20.924], [2.697, 3.384, 17.177], [9.136, 8.399, 22.884], [10.182, 1.297, 12.22], [0.302, 6.667, 17.262], [3.878, 4.901, 22.885], [6.32, 4.896, 22.934], [3.916, 3.154, 20.924], [7.025, 4.875, 17.352], [5.175, 6.648, 22.51], [6.806, 8.276, 17.353], [2.509, 4.899, 21.408], [9.406, 2.947, 18.838], [9.402, 6.641, 18.844], [4.147, 6.933, 18.873], [6.641, 3.148, 21.12], [10.428, 6.648, 22.506], [8.061, 4.954, 19.222], [7.497, 10.194, 17.688], [7.909, 1.532, 19.303], [10.368, 1.281, 18.57], [9.167, 3.146, 20.926], [1.763, 5.072, 17.522], [3.844, 10.188, 18.76], [7.758, 4.898, 21.41], [3.355, 8.512, 15.373], [9.17, 10.146, 20.926], [1.071, 4.898, 22.931], [8.264, 6.631, 17.096], [9.246, 10.118, 18.753], [1.07, 1.397, 22.937], [6.327, 8.399, 22.936], [6.644, 10.147, 21.118], [5.17, 3.148, 22.508], [5.247, 8.681, 16.102], [5.211, 8.69, 18.785], [6.646, 6.649, 21.123], [5.178, 10.146, 22.508], [1.394, 10.148, 21.122], [3.92, 10.144, 20.927], [7.782, 8.669, 15.541], [9.17, 6.649, 20.924], [9.67, 5.074, 13.727], [2.513, 8.399, 21.41], [2.507, 1.398, 21.411], [2.771, 1.369, 19.335], [2.875, 6.847, 17.308], [1.397, 6.65, 21.116], [2.856, 9.693, 17.059], [10.421, 3.146, 22.51], [0.027, 8.393, 19.238], [7.762, 8.398, 21.411], [1.077, 8.396, 22.933], [2.677, 8.435, 19.32], [10.078, 9.367, 17.004], [6.036, 7.376, 13.784], [7.746, 0.708, 11.492], [1.369, 8.226, 15.413], [9.665, 7.786, 15.548], [5.79, 6.368, 17.958], [1.388, 4.902, 15.259], [6.341, 9.731, 14.346], [4.971, 1.166, 18.087], [5.318, 6.026, 14.302], [0.94, 4.698, 13.724], [6.325, 5.216, 15.45]]}, "run_times": ["melt and quench of 2 cells with the learned potential PET-MAD, 64 runs (156 atoms): 1,928 to 7,287 s each on 4 vCPUs (AMD EPYC, Intel Xeon).", "r²SCAN relaxation, 128 runs (156 atoms): 80 to 894 s each on 16 vCPUs (AMD EPYC, Intel Xeon).", "HSE06 single point, 4 runs (156 atoms): 507 to 569 s each on 16 vCPUs (AMD EPYC)."]}